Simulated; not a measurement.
{"formula": "ThGa2", "space_group": "P6/mmm", "property": "electric field gradients and quadrupole couplings", "method": {"name": "r²SCAN", "program": "dft", "known_error": "In our tests on 74 crystals, 83 quadrupole couplings of various elements lay typically 10% from the measured ones, and within 25% four times in five, though small ones can be far off."}, "notes": ["The gradients are for atoms at rest. Vzz is the tensor's principal value of largest size. A coupling is the size of eQVzz/h, for the isotope's tabulated quadrupole moment Q (Stone, IAEA, INDC(NDS)-0833, 2021).", "Spin–orbit coupling is left out, which can move the gradients at and beside Th. In our tests it moved some heavy elements' by next to nothing, and Bi's in Bi₂Se₃ by over half.", "We haven't compared a gradient at Th with measurement, so the known error doesn't cover it.", "The remaining notes are on the crystal's structure and ground state.", "A real form can lie above another if it is made at high pressure or temperature. DFT can also misrank two forms, as r²SCAN puts rutile above anatase, and hcp Co above bcc."], "caution": "Some of these results are doubtful; see the notes after them.", "values": {"sites": {"Th": {"Vzz_1e21_V_per_m2": 9.49, "asymmetry": 0.0, "isotope": "229Th", "quadrupole_coupling_size_MHz": 714, "highest_NQR_line_MHz": 214}, "Ga": {"Vzz_1e21_V_per_m2": -2.26, "asymmetry": 0.0, "Vzz_axis": "along c", "isotope": "69Ga", "quadrupole_coupling_size_MHz": 9.36, "highest_NQR_line_MHz": 4.68}}}, "structure": {"cell": {"a": 4.232, "c": 4.292}, "sites": [["Th", "1a", 0, 0, 0], ["Ga", "2d", "1/3", "2/3", 0.5]], "relaxed_in": "r²SCAN", "starting_structure": "a measured one from the Crystallography Open Database"}, "ground_state": {"method": "r²SCAN", "program": "dft", "energy_above_hull_meV_per_atom": 6, "magnetic_order": "none"}, "notes_on_the_results": {"notes": ["By Löwdin's projections, Ga's p orbital along the axis of Vzz holds 0.86 electrons, and the two across it 0.74 each on average. These counts move charge from anions to cations, so they compare only between sites with like neighbours, and to about 0.03 electron. In our tests an imbalance of under 0.2 electron followed the gradient poorly.", "At Th, a coarser mesh of k-points may change the gradient by up to a quarter, or by 0.04 × 10²¹ V/m² where it is small.", "The remaining notes are on the crystal's structure and ground state.", "The crystal lies 6 meV per atom above another structure of this formula, a measured one (COD 1522653) in space group I4_1/amd."]}, "run_times": {"this_property": ["r²SCAN single point with electric field gradients (3 atoms, 26×26×26 k-mesh): 9 s on 16 vCPUs (AMD EPYC).", "r²SCAN single point with electric field gradients (3 atoms, 19×19×19 k-mesh): 18 s on 4 vCPUs (AMD EPYC).", "r²SCAN single point (3 atoms, 16×16×16 k-mesh): 17 s on 4 vCPUs (AMD EPYC).", "Together these used 4.7 vCPU-minutes."]}}